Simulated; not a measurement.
{"formula": "Pb3Zn3V2TeO14", "space_group": "P321", "property": "large polarons", "method": {"name": "r²SCAN, by Fröhlich's model and Feynman's solution of it, from the band masses, the Born charges and the vibrations at Γ", "program": "dft", "known_error": "In our tests on six simple semiconductors and halides, the electrons' coupling lay within 20% of the value that follows from measurements in five (listed by Devreese, arXiv:cond-mat/0004497) and was half of it in CuCl (whose measured phonon we took from memory), and holes, edges of d or f bands and compounds of Pb, Bi or Po weren't tested."}, "notes": ["Spin–orbit coupling is left out. Where an edge is made of the levels of Pb or Te, other than s levels, it can change that carrier's mass severalfold, and the other values change with the mass.", "Masses are in electron masses, at the polar phonons' energy from each band edge, and α is the Fröhlich coupling. The model leaves out short-range forces, which can trap a carrier whatever its α.", "Here k is in the reciprocal vectors of the cell that is given.", "The remaining notes are on the crystal's structure and ground state.", "In our tests on thirteen oxides of pentavalent V, the gap in r²SCAN was from 13% narrower than the measured one to 30% wider, and more often wider.", "With spin–orbit coupling a gap in r²SCAN is usually too narrow, so it needn't be nearer the real one than the gap without."], "caution": "Some of these results are doubtful; see the notes after them.", "structure": {"cell": {"a": 8.637, "c": 5.189}, "sites": [["Pb", "3e", 0.393, 0, 0], ["Zn", "3f", 0.7572, 0, 0.5], ["V", "2d", "1/3", "2/3", 0.5492], ["Te", "1a", 0, 0, 0], ["O", "2d", "1/3", "2/3", 0.2263], ["O", "6g", 0.0873, 0.2101, 0.2131], ["O", "6g", 0.1917, 0.7355, 0.6714]], "relaxed_in": "r²SCAN", "starting_structure": "a measured one from the Crystallography Open Database"}, "values": {"electron_frohlich_coupling": null, "electron_polaron_binding_meV": null, "electron_polaron_mass_m_e": null, "hole_frohlich_coupling": null, "hole_polaron_binding_meV": null, "hole_polaron_mass_m_e": null, "mean_longitudinal_polar_phonon_meV": null}, "ground_state": {"method": "r²SCAN", "program": "dft", "energy_above_hull_meV_per_atom": 0, "magnetic_order": "none"}, "notes_on_the_results": {"notes": ["A polar vibration is so soft that the coupling depends on small errors in the forces. The lowest polar one lies at 21 cm⁻¹, and its kinetic energy is 73% Pb and 17% O. Adding (2.5 meV)² to the square of each vibration's energy changes the coupling by more than our limit of 8%.", "ε∞ is 4.18 and ε₀ is too large to be sure of, and 1/ε∞ − 1/ε₀, as a mean over directions, is 0.218. The longitudinal polar modes that screen most lie between 5 and 108 meV. One mean stands for them only roughly. Of all this, only ε∞ counts as a value.", "Electrons, at A: the conductivity mass is 0.54, and α uses ⟨√m⟩² = 0.54. Summed over the polar modes, α is 4.22, and with a mean phonon of 26 meV the length √(ħ/2mω) is 16.4 Å. The polaron is bound by 117 meV, and its mass is 1.5. None of these numbers for the electrons counts as a value, since they rest on that soft vibration.", "Holes, at a point near k = (0, 0, 0.04): the conductivity mass is 3.1, and α uses ⟨√m⟩² = 2.9, over 2 bands. Summed over the polar modes, α is 9.80, and with a mean phonon of 26 meV the length √(ħ/2mω) is 7.1 Å. The polaron is bound by 340 meV, and its mass is 320. The bands' mixing, which is left out, would make the polaron heavier. By direction and band, the masses run from about 1.4 to 4.8 or more, so one mass stands for them only roughly. The polaron's binding and mass are unsure, since so strongly coupled a carrier may well trap itself and hop, which a large polaron's model doesn't describe. None of these numbers for the holes counts as a value, since they rest on that soft vibration, and since in r²SCAN another valley at M, or a flat stretch of the band, lies within 0.05 eV of their edge, and the model leaves that out."]}, "run_times": {"this_property": ["r²SCAN DFPT Γ-point phonons, permittivity and Born charges with their ground state (23 atoms, 36 k-points, further k-points of its own for the field's response): 63 s on 16 vCPUs (AMD EPYC).", "r²SCAN single point with band energies, 2 runs (23 atoms, 36 k-points): 19 s (bands at 56 k-points) and 22 s (bands at 71 k-points) on 16 vCPUs (AMD EPYC).", "r²SCAN single point with band energies, 6 runs (23 atoms, 36 k-points): from 12 s (bands at 1 k-point) to 25 s (bands at 21 k-points) on 4 vCPUs (AMD EPYC), summing to 1.8 min.", "Together these used 35 vCPU-minutes."]}}